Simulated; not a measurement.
{"formula": "Pu2Se3", "space_group": "Pnma", "property": "magnetic ground state among collinear orders", "method": {"name": "r²SCAN+rVV10", "program": "dft", "known_error": "On compounds of Ce, Yb and the actinides in our tests, it told rightly whether a magnet has a net moment or is an antiferromagnet in 29 of 41, and gave moments to 30 of 43 that have no magnetic order."}, "notes": ["The moments are spins alone, and a site's is that within a sphere whose radius is about 0.4 of its atom's shortest bond.", "A label such as Pu1 counts that element's sites, in the structure's order.", "The values with spin–orbit coupling rest on a further run, with no atom moved and the spins started along c. All the others leave it out. A small change in an actinide's spin doesn't show that the coupling matters little.", "The polarisation is averaged over about 0.1 eV.", "A partly filled 5f shell has several states in r²SCAN, and a calculation can end in one that is up to 0.1 eV per atom above the lowest, with another gap and another ranking of the magnetic orders.", "The moments on plutonium are the spins alone, without the orbital moment, which opposes the spin and is usually as large or larger. The real moments on plutonium, and their order, may be quite different, or they may vanish. With five 5f electrons plutonium's real moment is about 1 μB at most, and with six it is zero, so a larger spin here doesn't mean a larger real moment.", "r²SCAN+rVV10 can give a metal moments that are too large, or that the real one lacks, and can choose the wrong order."], "caution": "Some of these results are doubtful; see the notes after them.", "values": {"magnetic_order": "ferromagnetic", "kind_of_order_is_decided_in_this_method": false, "net_moment_μB_per_formula_unit": 10.0, "magnetisation_T": 0.91, "site_moments_μB": {"Pu1": 4.79, "Pu2": 4.87, "Se1": -0.1, "Se2": -0.12, "Se3": -0.1}, "spin_polarisation_at_fermi_level_percent": 100, "whole_band_gap_of_the_insulating_spin_eV": 1.39, "with_spin_orbit": {"sizes_of_spin_moments_μB": {"Pu": {"from": 4.58, "to": 4.69}}, "net_spin_moment_μB_per_formula_unit": 9.7}, "without_it_on_the_same_k_points": {"sizes_of_spin_moments_μB": {"Pu": 4.83}, "net_spin_moment_μB_per_formula_unit": 10.0}, "list_of_orders": [{"order": "parallel spins", "energy_meV_per_magnetic_atom": 0}, {"order": "spins opposed in none of the Pu1–Pu2 pairs at 4.12 Å, all at 4.18 Å, none at 5.81 Å, all of the Pu1–Pu1 pairs at 5.81 Å and all of the Pu1–Pu2 pairs at 5.85 Å", "energy_meV_per_magnetic_atom": 3.7}, {"order": "spins opposed in half of the Pu1–Pu2 pairs at 4.12 Å, all at 4.18 Å, half at 5.81 Å, half of the Pu1–Pu1 pairs at 5.81 Å and all of the Pu1–Pu2 pairs at 5.85 Å", "energy_meV_per_magnetic_atom": 8.4}]}, "structure": {"cell": {"a": 11.268, "b": 4.092, "c": 11.104}, "sites": [["Pu", "4c", 0.0072, 0.25, 0.1863], ["Pu", "4c", 0.1894, 0.25, 0.5081], ["Se", "4c", 0.1211, 0.25, 0.9466], ["Se", "4c", 0.2707, 0.25, 0.1998], ["Se", "4c", 0.4491, 0.25, 0.8716]], "relaxed_in": "r²SCAN+rVV10", "starting_structure": "a calculated one from the Materials Project"}, "ground_state": {"method": "r²SCAN+rVV10", "program": "dft", "energy_above_hull_meV_per_atom": 0}, "notes_on_the_results": {"notes": ["By their coarse meshes of k-points, the list's energies can be several meV off.", "The magnetic order is undecided, since the lowest states are too close to rank with confidence. One of them has opposed spins and no net moment, and the values are for another. The pairs that Se bridges at over 140° are Pu–Se–Pu at 5.81 Å (157 to 158°) and 5.85 Å (160°).", "This is the lowest state found from 49 collinear starts. The list's distances and energies, per Pu, are from rougher runs with fewer k-points, on the structure relaxed from parallel spins. With the full k-points, and relaxed only where that promised a gain, the best other state lies 3.8 meV per Pu higher. The list leaves out further states, from +8.6 up.", "It is a half-metal, with its gap in the minority spin. r²SCAN puts the filled 5f levels of plutonium too high and the empty ones too low, which can close a gap, and then makes its magnetic order and spin polarisation unreliable.", "The ground state's bands, in r²SCAN+rVV10, touch or overlap only slightly, and that functional can close a real gap.", "Spin–orbit coupling takes the ground state's density of states at the Fermi level from 0.05 to 0.37 per eV per atom."]}}